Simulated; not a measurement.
{"formula": "NiN2Se2", "space_group": "C2/m", "property": "phonon spectrum", "method": {"name": "harmonic phonons by finite displacements in r²SCAN+rVV10", "program": "The DFT code for the forces and phonopy 4.13 for the dynamical matrices, with our own scripts for the force constants, their interpolation and the sums", "known_error": "In our tests of r²SCAN on insulators without moments, the highest optical frequency at Γ, without any longitudinal shift, was typically 1.3% from the measured one (91 crystals) and the entropy at 298 K 1.2% (62), with nine in ten within about 6 and 4%, but one soft polar mode was 30% too low. Those tests had phonopy's usual interpolation, and not this one, which hasn't been tested against measurement. It's least sure for the softest sound waves, which it can make too stiff or too soft, and so for the displacements, above all in layers, chains or molecules."}, "notes": ["The force constants are from frozen waves at 6 distinct wavevectors, on a superlattice that is at least 6 Å across. The softest waves were calculated again with more k-points.", "The band gap in r²SCAN+rVV10 is too small for Born charges, so the LO–TO splitting is left out near Γ, and the top of each band of modes may be too low. So may the highest frequency, and any gap between the bands may be too wide or not be real.", "The sums over the modes are given whether or not the crystal survives to each temperature, and leave out anharmonicity and thermal expansion.", "An instability between the calculated wavevectors could be missed, as could a weak one to a uniform strain.", "The Debye temperature is that of a Debye spectrum with the same mean frequency, and can lie far from the usual one, which rests on the sound waves.", "Wavevectors q are in the reciprocal axes of the conventional cell."], "caution": "Some of these results are doubtful; see the notes after them.", "values": {"has_imaginary_modes": null, "highest_frequency_cm-1": 2397, "optical_frequencies_at_gamma_cm-1": [40, 42, 74, 74, 124, 161, 161, 198, 286, 287, 309, 2395], "frequencies_at_zone_boundary_cm-1": {"q = (0, 0, 1/2)": [10, 12, 23, 37, 39, 68, 74, 124, 161, 161, 198, 286, 287, 309, 2395], "q = (1, 0, 1/2)": [56, 67, 89, 91, 99, 100, 136, 154, 157, 159, 194, 282, 290, 301, 2397], "q = (1, 0, 0)": [58, 67, 89, 92, 98, 100, 136, 154, 157, 158, 194, 282, 290, 301, 2397], "q = (1/2, 1/2, 1/2)": [63, 66, 70, 96, 102, 111, 126, 154, 156, 159, 195, 282, 291, 301, 2395], "q = (1/2, 1/2, 0)": [63, 70, 71, 98, 99, 110, 127, 154, 156, 159, 195, 282, 291, 300, 2395]}, "dispersion_cm-1": {"(ζ, 0, 0)": {"ζ = 0": [0, 0, 0, 40, 42, 74, 74, 124, 161, 161, 198, 286, 287, 309, 2395], "ζ = 1/4*": [22, 37, 48, 52, 65, 70, 75, 124, 160, 166, 192, 286, 288, 306, 2395], "ζ = 1/2*": [54, 54, 67, 69, 77, 82, 115, 127, 159, 174, 183, 285, 291, 302, 2396], "ζ = 3/4*": [57, 65, 85, 87, 89, 94, 133, 143, 156, 171, 186, 283, 291, 301, 2397], "ζ = 1": [58, 67, 89, 92, 98, 100, 136, 154, 157, 158, 194, 282, 290, 301, 2397]}, "(0, ζ, 0)": {"ζ = 0": [0, 0, 0, 40, 42, 74, 74, 124, 161, 161, 198, 286, 287, 309, 2395], "ζ = 1/4*": [38, 55, 65, 69, 70, 85, 100, 121, 161, 172, 184, 285, 291, 302, 2395], "ζ = 1/2*": [56, 69, 90, 96, 107, 117, 133, 137, 161, 163, 183, 285, 291, 295, 2395], "ζ = 3/4*": [60, 68, 88, 105, 107, 127, 142, 146, 155, 165, 180, 286, 288, 294, 2396], "ζ = 1": [58, 67, 89, 92, 98, 100, 136, 154, 157, 158, 194, 282, 290, 301, 2397]}, "(0, 0, ζ)": {"ζ = 0": [0, 0, 0, 40, 42, 74, 74, 124, 161, 161, 198, 286, 287, 309, 2395], "ζ = 1/8*": [4, 5, 8, 39, 42, 73, 74, 124, 161, 161, 198, 286, 287, 309, 2395], "ζ = 1/4*": [7, 9, 16, 38, 41, 71, 74, 124, 161, 161, 198, 286, 287, 309, 2395], "ζ = 3/8*": [9, 12, 21, 37, 40, 69, 74, 124, 161, 161, 198, 286, 287, 309, 2395], "ζ = 1/2": [10, 12, 23, 37, 39, 68, 74, 124, 161, 161, 198, 286, 287, 309, 2395]}}, "density_of_states": {"bin_width_cm-1": 200, "percent_of_modes": [73, 20, 0, 0, 0, 0, 0, 0, 0, 0, 0, 7]}, "mean_frequency_cm-1": 300, "mean_frequency_by_element_cm-1": {"Ni": 249, "N": 469, "Se": 156}, "debye_temperature_of_the_mean_frequency_K": 575, "widest_gap_cm-1": 2086, "branch_groups": [{"branches": 11, "range_cm-1": [0, 198], "kinetic_energy_percent": {"Se": 49, "N": 45}}, {"branches": 3, "range_cm-1": [282, 309], "kinetic_energy_percent": {"Ni": 79, "Se": 21}}, {"branches": 1, "range_cm-1": [2395, 2397], "kinetic_energy_percent": {"N": 100}}], "zero_point_energy_meV_per_atom": 55.8, "vibrational_free_energy_meV_per_atom": {"50 K": 55, "100 K": 50, "200 K": 29, "298 K": -3, "600 K": -141, "1000 K": -379}, "vibrational_entropy_J_per_K_mol_atoms": {"50 K": 5.1, "100 K": 13.8, "200 K": 26.7, "298 K": 35.2, "600 K": 51.1, "1000 K": 63.1}, "isochoric_heat_capacity_J_per_K_mol_atoms": {"50 K": 8.9, "100 K": 15.9, "200 K": 20.7, "298 K": 22.0, "600 K": 23.1, "1000 K": 23.8}, "isochoric_specific_heat_at_298_K_J_per_g_K": 0.45, "mean_on_site_force_constant_N_per_m": {"Ni": 238, "N": 794, "Se": 131}, "rms_displacement_along_one_axis_at_298_K_Å": null, "rms_displacement_along_one_axis_at_0_K_Å": null, "rms_displacement_by_axis_at_298_K_Å": null}, "structure": {"cell": {"a": 6.052, "b": 3.483, "c": 9.513, "beta": 96.34}, "sites": [["Ni", "2a", 0, 0, 0], ["N", "4i", 0.0442, 0, 0.4528], ["Se", "4i", 0.3559, 0, 0.1322]], "relaxed_in": "r²SCAN+rVV10", "starting_structure": "a calculated one from the Alexandria database"}, "ground_state": {"method": "r²SCAN+rVV10", "program": "dft", "energy_above_hull_meV_per_atom": 43, "magnetic_order": "none"}, "notes_on_the_results": {"notes": ["For the interpolation, each force constant is shared among its pair's periodic images, with weights that fall as the seventh power of their distance, and the shares are then adjusted to meet Born and Huang's conditions of rotational invariance and zero stress. That leaves the modes at the superlattice's own wavevectors as they were calculated.", "With so small a gap the electrons are smeared by 0.15 eV, as a metal's are, which can put some of them across it.", "The zone's boundary is listed only where a wave doubles the cell. The softest mode there has 71% of its kinetic energy on Se and 27% on Ni, and moves the atoms mostly along b.", "A mode at Γ or on the zone's boundary is too soft, beside the calculation's noise, to be sure of its frequency or that it's real, so the displacements are unsettled and may be far off, and the sums at 50 to 200 K are less sure than the rest.", "The dispersion's lines are in the reciprocal axes of the conventional cell, and run from Γ up to the wave that doubles the primitive cell. A point with * is interpolated, which is least sure for the lowest branches, and can make a real mode imaginary, or an imaginary one real. On a superlattice under 10 Å across, a low mode with * can be off by half or more, as one was in our test of HfVGe. Without the LO–TO splitting, its longitudinal modes may be too low at ζ = 0, and any interpolated point is less sure.", "The remaining notes are on the crystal's structure and ground state.", "In r²SCAN+rVV10, a gap as narrow as this crystal's is often half the real one, or less."]}, "run_times": {"this_property": ["r²SCAN+rVV10 single point, 86 runs: from 10 s (5 atoms, 960 k-points) to 1.9 min (10 atoms, 1,152 k-points) on 16 vCPUs, summing to 63 min.", "phonopy, phonon spectrum and thermal properties from given force constants (5 atoms): 2 s on 4 vCPUs (Intel Xeon).", "phonopy, phonon spectrum and thermal properties from given force constants (5 atoms): 2 s on 1 vCPU (Intel Xeon).", "phonopy, phonon density of states from given force constants (5 atoms): 1 s on 1 vCPU (Intel Xeon).", "phonopy, phonon dispersion from given force constants (5 atoms): 1 s on 1 vCPU (Intel Xeon).", "Together these used 17 vCPU-hours."]}}